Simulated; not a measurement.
{"material": "amorphous As₂₇Te₂₉S₂₇Se₁₇", "nominal_atomic_percent": {"As": 27.0, "S": 27.0, "Se": 17.0, "Te": 29.0}, "how_its_cells_were_made": "A learned potential (a NEP) cooled 6 melts of about 100 atoms (starting temperature 1200 K) at 0.7 K/ps, under 0.3 GPa, and another, PET-MAD, annealed them. VASP, in r²SCAN+rVV10 without spin, then relaxed each glass's atoms and volume at 0 K. The melts were cooled under a load, which was chosen to bring six trial glasses near their measured densities. So fast a quench leaves more disorder than a real glass has, and the composition may really crystallise or unmix.", "cells": 6, "density": {"method": "The volume that VASP's r²SCAN+rVV10 gave after the learned potential's quench.", "known_error": "It was about 4% under the measured density in 32 chalcogenide glasses and films.", "g_per_cm3": 4.4}, "thermal_conductivity": {"method": "Calculated by the harmonic theory of Allen and Feldman, in r²SCAN+rVV10 without spin, by our plane-wave PAW DFT code. That relaxed each cell's atoms again at its volume, to 0.003 eV/Å, and found its force constants by perturbation theory, at 300 eV and Γ. They were interpolated to 4×4×4 wavevectors, with the long-ranged forces of the Born charges. Those forces are left out in cells 3 and 6, and the levels there are smeared by 0.05 eV. A mode's diffusivity sums its couplings to the others by the heat flux, and we gave that sum's delta function a Gaussian's standard deviation of 0.38 to 0.41 meV, which is four spacings of the lower half of the modes. The modes have Bose–Einstein statistics, and the structure is frozen at every temperature. Anharmonicity, the long free paths of sound waves, any electrons' heat and a film's interfaces are left out.", "known_error": "It usually reads low, and it failed its check on changes. For about 35 chalcogenide glasses and films at room temperature, it gave a median of about 0.75 of the measured value, and 0.6 to 1.15 for eight in ten. Most bulk selenides read about 0.7, as did Ge₂Sb₂Te₅, the best-measured film, while one laboratory's films and two Te-rich glasses mostly read high. It followed the changes among bulk Ge–Ga–Se glasses, but among like tellurides it did worse than assuming none. Other temperatures are unchecked, and many such glasses soften or crystallise below 600 K.", "numerical_tests": "In tests on about ten chalcogenide cells, another k-point moved the value at 300 K by up to 4%, and the recommended 500 eV by about 1% at most. Leaving out the Born charges' forces lowered it by 2 to 6%. VASP's force constants, with our own sum, gave 7% more in one cell. Twice the atoms moved GeSe₂'s by −1 ± 3%.", "cautions": ["Some of these results are doubtful; see the notes after them."], "at_300_k_w_per_m_k": 0.135, "its_standard_error_over_the_cells": 0.004, "by_cell_at_300_k_w_per_m_k": {"1": 0.141, "2": 0.121, "3": 0.126, "4": 0.139, "5": 0.147, "6": 0.138}, "thermal_diffusivity_at_300_k_mm2_per_s": 0.104, "by_temperature_w_per_m_k": {"100 K": 0.125, "150 K": 0.131, "200 K": 0.133, "250 K": 0.135, "300 K": 0.135, "400 K": 0.136, "500 K": 0.137, "600 K": 0.137}, "notes_on_the_results": {"cautions": ["In cells 5 and 6, some interpolated modes away from Γ are imaginary, and are left out.", "Cell 3: Its response to a field was very uneven, or off by over 10% by the program's estimate, so it was run again without the field.", "Cell 6: Its response to a field was very uneven, or off by over 10% by the program's estimate, so it was run again without the field."]}}, "minimum_thermal_conductivity": {"method": "Cahill and Pohl's formula, for comparison, with the speeds of sound from Voigt's averages of VASP's r²SCAN+rVV10 elastic constants. For those a learned potential proposed how the ions follow a strain.", "known_error": "It reads high. For about 35 chalcogenides, the value at 300 K was a median 1.3 times the measured one, and 1.1 to 2.1 for eight in ten. Such cells' Young's moduli average about 14% under the measured ones, so the speeds are probably a little low.", "longitudinal_and_transverse_speeds_km_per_s": [2.21, 1.21], "at_300_k_w_per_m_k": 0.26, "at_high_temperature_w_per_m_k": 0.27}, "thermodynamics": {"method": "Our harmonic sums over the same r²SCAN+rVV10 modes of our DFT code, at constant volume.", "known_error": "They weren't checked against measurements. They leave out anharmonicity, expansion, the glass transition and the configurational entropy.", "heat_capacity_j_per_g_k": {"100 K": 0.216, "150 K": 0.256, "200 K": 0.277, "250 K": 0.289, "300 K": 0.296, "400 K": 0.304, "500 K": 0.307, "600 K": 0.309}, "vibrational_entropy_at_300_k_j_per_k_and_mole_of_atoms": 41.4, "zero_point_energy_mev_per_atom": 27.7}, "vibrations": {"method": "Our sums over the same harmonic r²SCAN+rVV10 modes and Allen–Feldman diffusivities of our DFT code, with the cells pooled. A participation ratio is 1 where all atoms share a mode's energy equally.", "known_error": "They weren't checked against measurements. In four cells of various glasses, VASP's wavenumbers agreed within about 5 cm⁻¹ (root mean square). So small a cell describes the lowest band poorly, and overstates a localised mode's participation ratio.", "columns": ["per cent of the modes", "their mean diffusivity in mm²/s", "per cent of the conductivity at 300 K", "their mean participation ratio at Γ", "per cent of the infrared intensity at Γ, by the Born charges of cells 1, 2, 4 and 5"], "by_wavenumber_per_cm": {"0 to 50": [18.2, 0.284, 52.7, 0.41, 3.1], "50 to 100": [25.6, 0.132, 34.2, 0.39, 8.8], "100 to 150": [14.5, 0.046, 6.6, 0.21, 8.5], "150 to 200": [13.1, 0.023, 2.9, 0.12, 10.1], "200 to 250": [8.8, 0.014, 1.2, 0.07, 14.5], "250 to 300": [5.2, 0.015, 0.7, 0.06, 20.9], "300 to 350": [8.6, 0.018, 1.3, 0.07, 21.8], "350 to 400": [5.7, 0.009, 0.4, 0.05, 9.6], "400 to 450": [0.2, 0.008, 0.0, 0.02, 2.6], "450 to 500": [0.1, 0.0, 0.0, 0.02, 0.0]}}, "dielectric_response": {"method": "Perturbation theory in r²SCAN+rVV10 by our DFT code, on one shifted k-point, with the ions' part from the harmonic modes at Γ. One soft mode can dominate that part in a cell, so these are medians over cells 1, 2, 4 and 5.", "known_error": "These weren't checked against measurements, and defect levels in a quenched cell's gap can inflate them. In 99 chalcogenide cells the electronic constant was a median 6% above that of a method in VASP, and the static one 9%. In cells 1, 4 and 5, the program warned that the k-points may be too few for this response.", "electronic_dielectric_constant": 10.2, "static_dielectric_constant": 19.7, "mean_born_charges_e": {"As": 2.0, "S": -1.64, "Se": -1.22, "Te": 0.35}}, "run_times": ["r²SCAN+rVV10 relaxation, perturbation theory with a field and Allen–Feldman sums in our DFT code, 6 runs (97 to 103 atoms): 903 to 1,296 s each on 16 vCPUs (AMD EPYC).", "r²SCAN+rVV10 relaxation, perturbation theory and Allen–Feldman sums in our DFT code, 2 runs (97 to 103 atoms): 850 to 886 s each on 16 vCPUs (AMD EPYC)."]}